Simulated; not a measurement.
{"formula": "CaRe3(OH)3S4·3H2O", "space_group": "P-3", "property": "refractive index and optical absorption", "method": {"name": "r²SCAN+rVV10 by independent particles, moved to HSE06's gap, without excitons, local fields, phonons or spin–orbit coupling", "program": "dft", "known_error": "In our tests on 54 crystals with direct gaps over 1.2 eV, it missed the refractive index measured below the gap by 3% on average, while Abbe numbers were about a quarter too high, and absorption near the edge was often only half the measured."}, "notes": ["Local fields would lower the index and the absorption most for light polarised perpendicular to its layers. In our tests on four layered semiconductors, that index less the one within the layers was 0.2 to 0.6 too high, so a large birefringence may be half the real one, and a small one many times too small or of the wrong sign. If p, d or f levels of Re form a band edge, spin–orbit coupling mixes them, which can brighten a weak or forbidden transition, though not one that parity forbids.", "The onsets share the error of HSE06's gap. In our tests on 25 oxides of early transition metals to which it gave 2 to 4 eV, HSE06 missed the measured gap, mostly an edge of absorption, by 0.4 eV on average, and was usually too wide.", "The remaining notes are on the crystal's structure and ground state.", "The gap in r²SCAN+rVV10 is typically 20 to 30% too narrow, by our tests.", "With spin–orbit coupling a gap in r²SCAN+rVV10 is usually too narrow, so it needn't be nearer the real one than the gap without."], "caution": "Some of these results are doubtful; see the notes after them.", "values": {"refractive_index_at_long_wavelengths": 2.39, "electronic_permittivity": 5.7, "refractive_index_at_589_nm": 2.52, "refractive_index_at_589_nm_by_polarisation": {"across c": 2.54, "along c": 2.49}, "birefringence_at_long_wavelengths": 0.039, "birefringence_at_589_nm": 0.053, "abbe_number": 13, "onset_of_direct_absorption_at_1_per_μm_eV": 3.81, "onset_above_band_gap_eV": 0.35, "onset_of_direct_absorption_at_10_per_μm_eV": 3.9, "direct_absorption_at_589_nm_per_μm": 0, "efficiency_of_an_ideal_solar_cell_0.5_μm_thick_by_direct_absorption_percent": 0.3}, "structure": {"cell": {"a": 8.273, "c": 9.294}, "sites": [["Ca", "2d", "1/3", "2/3", 0.1157], ["Re", "6g", 0.0537, 0.2007, 0.3866], ["O", "6g", 0.1021, 0.4255, 0.2528], ["O", "6g", 0.1326, 0.7293, 0.9716], ["H", "6g", 0.0507, 0.4906, 0.3067], ["H", "6g", 0.136, 0.3262, 0.9621], ["H", "6g", 0.0626, 0.6769, 0.8805], ["S", "2c", 0, 0, 0.1831], ["S", "6g", 0.1025, 0.3763, 0.6043]], "relaxed_in": "r²SCAN+rVV10", "starting_structure": "a calculated one from the Materials Project"}, "ground_state": {"method": "r²SCAN+rVV10", "program": "dft", "energy_above_hull_meV_per_atom": 0, "magnetic_order": "none"}, "notes_on_the_results": {"notes": ["Every transition is moved up by 0.60 eV, which makes the least direct gap 3.47 eV, as in HSE06. That is also its band gap, to within 0.02 eV.", "The transition across r²SCAN+rVV10's least direct gap, at M, is forbidden or nearly so: its Kane energy 2|p|²/m is under 0.01 eV. The first transition at that point whose mean Kane energy is 1 eV or more lies 0.49 eV higher.", "Direct absorption that is under 1 per μm, but can still matter in a thick piece, begins at the least direct gap of 3.47 eV.", "The polarisations' onsets lie close together: their spread, from where one reaches 1 per μm to where all do, is 0.03 eV.", "Up to 10 eV, the mean ε₂, smoothed by 0.1 eV, has peaks of 13 at 5.0 eV, 5.7 at 6.0 eV, 8.2 at 6.9 eV and 4.2 at 8.2 eV.", "Spin–orbit coupling, which is left out, narrows the least direct gap by 0.12 eV, and may move the onsets by as much.", "The remaining notes are on the crystal's structure and ground state.", "The crystal's relaxation moved far from the starting structure."]}, "run_times": {"this_property": ["HSE06 single point with band energies (46 atoms, 18 k-points, bands at 2 k-points): 54 s on 16 vCPUs (AMD EPYC).", "r²SCAN+rVV10 single point with independent-particle optics (46 atoms, 36 k-points, 288 bands, k·p interpolation between the k-points): 39 s on 16 vCPUs (AMD EPYC).", "r²SCAN+rVV10 single point with independent-particle optics (46 atoms, 36 k-points, 1 k-point for the optics, 108 empty bands): 28 s on 16 vCPUs (AMD EPYC).", "Together these used 32 vCPU-minutes."]}}